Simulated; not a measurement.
{"formula": "FeBi2", "space_group": "I4/mcm", "property": "orbital make-up of the electronic states", "method": {"name": "r²SCAN, with Löwdin's projections of the states", "program": "our DFT code", "known_error": "In our tests on 61 crystals, our DFT code and VASP agreed within 0.05 eV on a centre and 1 point on a share nine times in ten, but another choice of orbitals often changes a share by 10 to 60% of itself, and typically moves a centre by 0.1 eV, or by 0.3 for an early metal's d and 0.7 for a metal's p."}, "notes": ["Our DFT code projects the states on free atoms' orbitals, made orthogonal by Löwdin's method, and our own script averages over energy, so counts and shares are approximate.", "A shell's centre is the mean energy of the middle 80% of its filled states, over all its element's atoms, and its marks are the means around their 10% and 90% points. Its count includes its share of the bonds, so a formally empty shell has one too.", "Energies are from the Fermi level, and states are counted down to −12 eV, or −17 for Bi 6s and Bi 6p. A shell may have gaps between its marks, so its centre is a mean and needn't be a level. Weight in a distant band can pull a mark far out, and the centre too.", "Densities of states are of both spins, and are converged to about 5%, except beside narrow peaks and in dips. Those at the Fermi level are averaged over about 0.1 eV, so beside a steep edge they take in its tail.", "The rest of the states lies in shells that aren't named, such as most elements' outer s, or in no orbital, as between the atoms. Most metals' empty p shells aren't projected on, so their neighbours' counts and shares take in part of that weight.", "These states are calculated without spin–orbit coupling, which would split Bi 6p.", "The remaining notes are on the crystal's structure and ground state.", "r²SCAN can give a metal moments that are too large, or that the real one lacks, and can choose the wrong order."], "caution": "The crystal's structure or ground state is in some doubt; see the notes after the results.", "values": {"filled_shells": {"Fe 3d": {"electrons_per_atom": 6.7, "centre_eV": -2.85, "lower_mark_eV": -4.3, "upper_mark_eV": -0.7}, "Bi 6s": {"electrons_per_atom": 1.9, "centre_eV": -11.1, "lower_mark_eV": -13.0, "upper_mark_eV": -5.7}, "Bi 6p": {"electrons_per_atom": 3.3, "centre_eV": -3.3, "lower_mark_eV": -7.2, "upper_mark_eV": -0.8}}, "states_at_the_fermi_level_per_eV_per_atom": 0.51, "mean_states_per_eV_per_atom_in_ranges_from_the_fermi_level": {"−1.5 to 0 eV": 0.7, "−0.3 to 0 eV": 0.57, "0 to 0.3 eV": 0.7, "0 to 1.5 eV": 0.81}, "shares_at_the_fermi_level_percent": {"Fe 3d": 47, "Bi 6p": 40, "Bi 6s": 4, "the rest": 8}, "states_at_the_fermi_level_per_eV_per_atom_of_its_element": {"Fe 3d": 0.73, "Bi 6s": 0.034, "Bi 6p": 0.31}}, "structure": {"cell": {"a": 7.178, "c": 5.566}, "sites": [["Fe", "4a", 0, 0, 0.25], ["Bi", "8h", 0.1651, 0.6651, 0]], "relaxed_in": "r²SCAN", "starting_structure": "a calculated one from the Open Quantum Materials Database"}, "ground_state": {"method": "r²SCAN", "program": "our DFT code", "energy_above_hull_meV_per_atom": 360, "magnetic_order": "antiferromagnetic"}, "notes_on_the_results": {"notes": ["Within 1.5 eV of the Fermi level the density of states, per eV and atom and averaged over about 0.1 eV, is highest (1.04) at +1.45 eV. Within 1.5 eV of the Fermi level it is lowest (0.48) at −0.05 eV.", "The remaining notes are on the crystal's structure and ground state.", "In its magnetic order, a distortion strains the crystal by up to 1.9%, which is averaged out in the structure that is given."]}, "run_times": {"this_property": ["Our DFT code, r²SCAN single point with density of states (12 atoms, 196 k-points, 1,372-point k-mesh for the density of states, spin-polarised): 70 s on 16 vCPUs (AMD EPYC)."]}}